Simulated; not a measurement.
{"formula": "CsPb2CrBr8", "space_group": "P-1", "property": "effective masses", "method": {"name": "r²SCAN+U+rVV10 without spin–orbit coupling or phonons, as the bare bands' conductivity masses, averaged over each edge's carriers at 300 K", "program": "The DFT code and BoltzTraP2 26.3.1"}, "notes": ["A carrier's mass is the harmonic mean over directions.", "The distance to the next band is the least at one k-point, among the states within 0.1 eV of the edge.", "Spin–orbit coupling on its heavy atoms can change the masses markedly.", "The moments are held in their order, which a real crystal may have lost at 300 K. Another order, even of nearly the same energy, can halve or double a heavy mass.", "Values are capped at 50 mₑ. A heavier mass is only rough, and the interpolation's noise can make it far too light.", "These masses can depend strongly on the U, and with the same U two codes differed by a quarter in one of our tests. Real carriers in such a crystal may hop as small polarons, which are left out.", "The remaining notes are on the crystal's structure and ground state.", "In our tests on five chlorides and bromides, the gap in r²SCAN with a U was up to 1.5 eV too narrow.", "r²SCAN+U+rVV10 can choose the wrong magnetic order, or give one to a crystal that really has none."], "caution": "Some of these results are doubtful; see the notes after them.", "values": {"electron_mass_mₑ": 15, "electron_masses_by_direction_mₑ": {"at 12° from c": 8.1, "at 24° from [110]": 19, "at 24° from [1−10]": "over 50"}, "electron_density_of_states_mass_mₑ": 8.8, "effective_density_of_conduction_states_at_300_K_per_cm3": 6.6e+20, "distance_to_the_next_conduction_band_of_its_spin_eV": 0.02, "hole_mass_mₑ": 2.0, "hole_masses_by_direction_mₑ": {"at 10° from [011]": 0.88, "at 11° from the normal to the bc plane": 5.0, "at 12° from [01−1]": 6.5}, "hole_density_of_states_mass_mₑ": 3.7, "effective_density_of_valence_states_at_300_K_per_cm3": 1.8e+20, "distance_to_the_next_valence_band_of_its_spin_eV": 0.03}, "structure": {"cell": {"a": 7.05, "b": 7.022, "c": 8.413, "alpha": 71.96, "beta": 91.63, "gamma": 91.91}, "sites": [["Cs", "1a", 0, 0, 0], ["Pb", "2i", 0.4589, 0.4838, 0.2641], ["Cr", "1g", 0, 0.5, 0.5], ["Br", "2i", 0.0306, 0.4443, 0.2186], ["Br", "2i", 0.2524, 0.7734, 0.4222], ["Br", "2i", 0.2458, 0.2401, 0.6167], ["Br", "2i", 0.4811, 0.7849, 0.9377]], "relaxed_in": "r²SCAN+U+rVV10 (U = 1 eV on Cr)", "starting_structure": "a calculated one from the Alexandria database"}, "ground_state": {"method": "r²SCAN+U+rVV10", "program": "dft", "energy_above_hull_meV_per_atom": 22, "magnetic_order": "antiferromagnetic"}, "notes_on_the_results": {"notes": ["Electrons: 8.08 mₑ at 12° from c, 19.0 at 24° from [110] and 53 at 24° from [1−10], with a harmonic mean of 15.4. Their density-of-states mass, with all bands and valleys, is 8.83 mₑ. At the edge's own wavevector, the next band of its spin lies 0.08 eV higher. Among the states within 0.1 eV of the edge, that vertical distance falls to about 0.02 eV.", "The magnetic cell is twice as large as the crystal's primitive cell. That folds the bands, so the next band can be the same one, brought from another wavevector."], "on_the_method": {"known_error": "We have no test on magnets or on bands as narrow as its electrons', whose masses depend strongly on the functional and the U, and whose real carriers often hop as small polarons."}}, "run_times": {"this_property": ["r²SCAN+U+rVV10 single point with band energies, 7 runs (24 atoms, 60 k-points, spin-polarised): from 44 s (bands at 1 k-point) to 7.7 min (bands at 320 k-points) on 16 vCPUs (Intel Xeon), summing to 23 min.", "BoltzTraP2, band interpolation and Boltzmann transport (24 atoms, 14 bands, 593 irreducible k-points): 21 s on 4 vCPUs (Intel Xeon).", "Together these used 6.3 vCPU-hours."]}}